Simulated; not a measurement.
{"formula": "La2TaPt4Ge3", "space_group": "P-4m2", "property": "optical response and colour of a metal", "method": {"name": "r²SCAN", "program": "dft", "known_error": "In our tests on 21 metals, its reflectance near 633 nm missed the measured one by 4 percentage points in the median, but by 19 to 28 in copper, TiN and AuAl₂, and in an earlier test by 38 in VN."}, "notes": ["The spectrum is that of independent particles, without local fields or spin–orbit coupling. The free electrons' damping isn't calculated, but taken as 0.1 eV. The transitions between bands are smeared by 0.1 eV, and their lifetimes, which would smooth peaks and dips, are left out.", "A reflectance is a flat surface's at normal incidence, and the colour is that of its mirror reflection in daylight. They and ε are means over polarisations. The film is free-standing and has that mean ε, and the sunlight is AM1.5G. The sphere is far smaller than the wavelength, and a value for a range is a mean over photon energy.", "r²SCAN misplaces the f levels of La, so the transitions from or to them are unreliable.", "The lowest plasmon is taken as the first energy at which ε₁ rises through zero with an ε₂ under 2, or under 5 if that zero is sharp. The strongest peak of energy loss can lie far higher. Over 8 eV ε₁ often grazes zero, so the plasmon can be many eV wide, and another zero could have counted. Its energy hasn't been tested against measurement."], "structure": {"cell": {"a": 4.358, "c": 10.438}, "sites": [["La", "2g", 0, 0.5, 0.2563], ["Ta", "1a", 0, 0, 0], ["Pt", "1c", 0.5, 0.5, 0.5], ["Pt", "1d", 0, 0, 0.5], ["Pt", "2g", 0, 0.5, 0.8683], ["Ge", "1b", 0.5, 0.5, 0], ["Ge", "2g", 0, 0.5, 0.6291]], "relaxed_in": "r²SCAN", "starting_structure": "a calculated one from the Alexandria database"}, "values": {"unscreened_plasma_energy_of_free_electrons_eV": 3.11, "least_unscreened_plasma_energy_over_polarisations_eV": 2.35, "polarisation_of_plasmon_and_onset": "across c", "lowest_plasmon_eV": 14.93, "interband_onset_eV": null, "reflectance_percent": {"450 nm": 48, "550 nm": 45, "633 nm": 45, "650 nm": 45}, "permittivity_at_633_nm": {"ε1": 8.3, "ε2": 16}, "interband_ε2": {"0.5 eV": 45, "0.75 eV": 22, "1 eV": 17, "1.25 eV": 16, "1.5 eV": 18, "2 eV": 16, "3 eV": 16, "5 eV": 9.3}, "colour_CIELAB": {"L*": 73, "a*": 3, "b*": -3, "C*": 4}, "sunlight_absorbed_by_an_opaque_piece_percent": 51, "daylight_through_a_10_nm_film_percent": 28, "width_of_hyperbolic_range_eV": 0.0, "absorption_of_a_small_sphere_in_water_um2_per_um3": {"400 to 700 nm": 12, "700 to 1350 nm": 6.8}, "mean_interband_ε2_from_800_to_2500_nm": 22}, "ground_state": {"method": "r²SCAN", "program": "dft", "energy_above_hull_meV_per_atom": 73, "magnetic_order": "none"}, "notes_on_the_results": {"notes": ["The free electrons' plasma energy is 3.11 eV (3.4 across c and 2.4 along c). The plasmon is given for light polarised across c, where the crystal conducts best. That polarisation's ε₁ first rises through zero at 1.21 eV, but with an ε₂ of 10 that is too damped to count as a plasmon. The lowest zero that is sharp, or has little loss, is the plasmon at 14.93 eV.", "For light polarised across c, the ε₂ of the transitions between bands is already over 1 at 0.3 eV, the lowest energy that is looked at, so no onset is given. A clear window, in which it stays under 1 just above the plasmon, is looked for only where the plasmon lies under 5 eV.", "At 633 nm, depending on the polarisation, it reflects 43% across c and 51% along c, a contrast of 8 points.", "Between 0.5 and 5 eV, a small sphere of it in water absorbs with its most prominent peak at 1.24 eV, where its cross-section for each volume is 8.5 μm² per μm³ and ε is 0.65 + 10i for the polarisation that absorbs most. By 5 eV that cross-section has risen further, to 47. The sphere's plasmon needs ε₁ near −3.5 and a small ε₂.", "From 0.43 eV to 1.21 eV, ε₁ is negative for one polarisation and positive for another, and that is the widest of several such stretches. But to count as hyperbolic it has to be larger in size than ε₂ in both, and no such range is 0.05 eV wide. Within that stretch it comes nearest at 0.84 eV, where ε is −17 + 17i across c and 20 + 20i along c."]}, "run_times": {"this_property": ["r²SCAN single point with independent-particle optics (10 atoms, 294 k-points, 147-point k-mesh for the optics, 183 bands, k·p interpolation between the k-points): 2.1 min on 4 vCPUs (Intel Xeon)."]}}